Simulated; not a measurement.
{"formula": "SrYAgTeSe2", "space_group": "Cmcm", "property": "Bader charges", "method": {"name": "r²SCAN+rVV10, with Bader's analysis of the density", "program": "our DFT code", "known_error": "In our tests on over 100 crystals, our DFT code's and VASP's mean charges of an element differed by 0.01 e in the median, and by about 0.3 e at most, in perchlorates, where our DFT code's match a calculation with all the electrons."}, "notes": ["A Bader charge is not an oxidation state: in a salt it's usually smaller, and in an alloy it also counts how the atoms share the space.", "Our own script averages the atoms' charges, and gives any maximum of the density on a bond between two like atoms of a non-metal or metalloid to those atoms.", "The values leave out spin–orbit coupling.", "The remaining notes are on the crystal's structure and ground state.", "r²SCAN+rVV10 puts Cu's and Ag's filled d levels too high, so such a compound's gap is typically 0.6 to 1.1 eV too narrow, and can close.", "With spin–orbit coupling a gap in r²SCAN+rVV10 is usually too narrow, so it needn't be nearer the real one than the gap without."], "structure": {"cell": {"a": 4.195, "b": 14.216, "c": 11.158}, "sites": [["Ag", "4c", 0, 0.4761, 0.25], ["Sr", "4c", 0, 0.7788, 0.25], ["Y", "4a", 0, 0, 0], ["Te", "4c", 0, 0.1014, 0.25], ["Se", "8f", 0, 0.3667, 0.0613]], "relaxed_in": "r²SCAN+rVV10", "starting_structure": "a calculated one from the Open Quantum Materials Database"}, "values": {"mean_charges_e": {"Ag": 0.0, "Sr": 1.52, "Y": 1.93, "Te": -1.02, "Se": -1.22}, "mean_basin_volumes_Å3": {"Ag": 20.7, "Sr": 20.2, "Y": 15.6, "Te": 38.8, "Se": 35.5}}, "ground_state": {"method": "r²SCAN+rVV10", "program": "our DFT code", "energy_above_hull_meV_per_atom": 77, "magnetic_order": "none"}, "run_times": {"this_property": ["Our DFT code, r²SCAN+rVV10 single point with Bader charges (12 atoms, 108 k-points): 42 s on 4 vCPUs (AMD EPYC)."]}}